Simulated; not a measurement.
{"formula": "Ta5Ru3", "space_group": "Cmmm", "property": "orbital make-up of the electronic states", "method": {"name": "r²SCAN, with Löwdin's projections of the states", "program": "our DFT code", "known_error": "In our tests on 61 crystals, our DFT code and VASP agreed within 0.05 eV on a centre and 1 point on a share nine times in ten, but another choice of orbitals often changes a share by 10 to 60% of itself, and typically moves a centre by 0.1 eV, or by 0.3 for an early metal's d and 0.7 for a metal's p."}, "notes": ["Our DFT code projects the states on free atoms' orbitals, made orthogonal by Löwdin's method, and our own script averages over energy, so counts and shares are approximate.", "A shell's centre is the mean energy of the middle 80% of its filled states, over all its element's atoms, and its marks are the means around their 10% and 90% points. Its count includes its share of the bonds, so a formally empty shell has one too.", "Energies are from the Fermi level, and states are counted down to −12 eV, or −17 for Ta 5d. A shell may have gaps between its marks, so its centre is a mean and needn't be a level. Weight in a distant band can pull a mark far out, and the centre too.", "Densities of states are of both spins, and are converged to about 5%, except beside narrow peaks and in dips. Those at the Fermi level are averaged over about 0.1 eV, so beside a steep edge they take in its tail.", "The rest of the states lies in shells that aren't named, such as most elements' outer s, or in no orbital, as between the atoms. Most metals' empty p shells aren't projected on, so their neighbours' counts and shares take in part of that weight.", "These states are calculated without spin–orbit coupling, which would split Ta 5d."], "values": {"filled_shells": {"Ta 5d": {"electrons_per_atom": 3.9, "centre_eV": -3.1, "lower_mark_eV": -5.3, "upper_mark_eV": -1.0}, "Ru 4d": {"electrons_per_atom": 7.3, "centre_eV": -3.61, "lower_mark_eV": -5.3, "upper_mark_eV": -1.8}}, "states_at_the_fermi_level_per_eV_per_atom": 0.5, "mean_states_per_eV_per_atom_in_ranges_from_the_fermi_level": {"−1.5 to 0 eV": 0.5, "−0.3 to 0 eV": 0.34, "0 to 0.3 eV": 0.85, "0 to 1.5 eV": 1.25}, "shares_at_the_fermi_level_percent": {"Ta 5d": 52, "Ru 4d": 39, "the rest": 9}, "states_at_the_fermi_level_per_eV_per_atom_of_its_element": {"Ta 5d": 0.42, "Ru 4d": 0.52}}, "structure": {"cell": {"a": 6.387, "b": 8.987, "c": 4.5}, "sites": [["Ta", "2a", 0, 0, 0], ["Ta", "4e", 0.25, 0.25, 0], ["Ta", "4h", 0.2508, 0, 0.5], ["Ru", "2b", 0.5, 0, 0], ["Ru", "4j", 0, 0.2552, 0.5]], "relaxed_in": "r²SCAN", "starting_structure": "a calculated one from the Alexandria database"}, "ground_state": {"method": "r²SCAN", "program": "our DFT code", "energy_above_hull_meV_per_atom": 14, "magnetic_order": "none"}, "notes_on_the_results": {"notes": ["Within 1.5 eV of the Fermi level the density of states, per eV and atom and averaged over about 0.1 eV, is highest (1.50) at +0.60 eV. Within 1.5 eV of the Fermi level it is lowest (0.28) at −0.40 eV."]}, "run_times": {"this_property": ["Our DFT code, r²SCAN single point with density of states (8 atoms, 392 k-points, 2,535-point k-mesh for the density of states): 12 s on 16 vCPUs (AMD EPYC)."]}}